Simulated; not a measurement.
{"formula": "CaCoP4O12", "space_group": "C2/c", "property": "magnetic ground state among collinear orders", "method": {"name": "r²SCAN+U (U = 2.3 eV on Co)", "program": "dft", "known_error": "On oxides and halides with a U in our tests, it told rightly whether a magnet has a net moment or is an antiferromagnet in 158 of 184, missed measured ordered moments by 0.3 μB on average, and gave an order to 10 of 11 that really have none. Its competing phases and elements may have used one too. Put on one zero, their energies agreed within 0.13 meV per atom in nine of ten, but about one magnetic run in fifty ended in another state."}, "notes": ["The moments are spins alone, and a site's is that within a sphere whose radius is about 0.4 of its atom's shortest bond.", "In our tests on oxides, the gap in r²SCAN with a U missed measured ones by 0.5 eV on average, and was about as often too wide as too narrow."], "caution": "Some of these results are doubtful; see the notes after them.", "structure": {"cell": {"a": 12.231, "b": 8.715, "c": 9.918, "beta": 118.65}, "sites": [["Ca", "4e", 0, 0.5499, 0.25], ["Co", "4c", 0.25, 0.25, 0], ["P", "8f", 0.0029, 0.2206, 0.471], ["P", "8f", 0.1916, 0.0025, 0.6965], ["O", "8f", 0.0392, 0.3607, 0.4199], ["O", "8f", 0.0558, 0.2376, 0.9264], ["O", "8f", 0.0868, 0.1191, 0.1761], ["O", "8f", 0.1228, 0.1128, 0.5512], ["O", "8f", 0.2111, 0.4193, 0.8274], ["O", "8f", 0.233, 0.0855, 0.8424]], "relaxed_in": "r²SCAN+U (U = 2.3 eV on Co)", "starting_structure": "a calculated one from the Materials Project"}, "values": {"magnetic_order": "antiferromagnetic", "kind_of_order_is_decided_in_this_method": true, "net_moment_μB_per_formula_unit": 0.0, "site_moments_μB": {"Co": [2.65, -2.65]}, "list_of_orders": [{"order": "the ground state's order (spins opposed in all of the Co–Co pairs at 5.74 Å and all at 6.60 Å)", "energy_meV_per_magnetic_atom": -2.1}, {"order": "spins opposed in none of the Co–Co pairs at 5.74 Å and all at 6.60 Å", "energy_meV_per_magnetic_atom": -2.0}, {"order": "spins opposed in all of the Co–Co pairs at 5.74 Å and half at 6.60 Å", "energy_meV_per_magnetic_atom": -1.0}, {"order": "spins opposed in none of the Co–Co pairs at 5.74 Å and half at 6.60 Å", "energy_meV_per_magnetic_atom": -1.0}, {"order": "parallel spins", "energy_meV_per_magnetic_atom": 0}]}, "ground_state": {"method": "r²SCAN+U", "program": "dft", "energy_above_hull_meV_per_atom": 0}, "notes_on_the_results": {"notes": ["By their coarse meshes of k-points, the list's energies can be several meV off.", "Spins are opposed in all of the Co–Co pairs at 5.74 Å and in all at 6.60 Å. The spins form alternating (001) layers, 4.4 Å apart.", "This is the lowest state found from eight collinear starts. The list's distances and energies, per Co, are from rougher runs with fewer k-points, on the structure relaxed from parallel spins. With the full k-points, and relaxed only where that promised a gain, this state lies 2.1 meV per Co below parallel spins. Relaxing this order promised next to no gain, so its structure is the one to which the parallel start relaxed. The list leaves out further states, from −1.0 up.", "The electrons with a U may settle in several states, and this is the lowest that a search found in this cell."]}}